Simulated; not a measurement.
{"formula": "GaCr3S5", "space_group": "P1", "property": "electric field gradients and quadrupole couplings", "method": {"name": "r²SCAN", "program": "dft", "known_error": "In our tests on 74 crystals, none a known magnet or with a U, 83 quadrupole couplings lay typically 10% from the measured ones, but small ones can be far off, and in four salts with nearly degenerate d orbitals Fe's Mössbauer splittings were mostly 1.6 to 3 times too large."}, "notes": ["The gradients are for atoms at rest. Vzz is the tensor's principal value of largest size. A coupling is the size of eQVzz/h, for the isotope's tabulated quadrupole moment Q (Stone, IAEA, INDC(NDS)-0833, 2021). A site's number counts its element's sites in the structure's order.", "The gradients are those of the magnetic state, whose order, uneven filling of the orbitals or slight distortion can give a site a gradient or an asymmetry that the structure's symmetry forbids. Where it makes a site's atoms differ, the largest is given. An NQR line leaves out the hyperfine field of that order, which would split it.", "The remaining notes are on the crystal's structure and ground state.", "r²SCAN can choose the wrong magnetic order, or give one to a crystal that really has none."], "caution": "Some of these results are doubtful; see the notes after them.", "structure": {"cell": {"a": 3.474, "b": 9.839, "c": 10.857, "alpha": 106.14, "beta": 99.16, "gamma": 99.99}, "sites": [["Ga", "1a", 0, 0, 0], ["Ga", "1a", 0.4084, 0.3085, 0.4071], ["Cr", "1a", 0.1941, 0.6491, 0.2005], ["Cr", "1a", 0.4588, 0.3972, 0.9849], ["Cr", "1a", 0.4752, 0.5945, 0.8162], ["Cr", "1a", 0.6972, 0.1546, 0.7037], ["Cr", "1a", 0.9197, 0.7141, 0.5892], ["Cr", "1a", 0.9408, 0.9109, 0.4319], ["S", "1a", 0.0227, 0.3842, 0.1261], ["S", "1a", 0.0582, 0.7634, 0.8207], ["S", "1a", 0.1255, 0.1662, 0.551], ["S", "1a", 0.2696, 0.1454, 0.8565], ["S", "1a", 0.3363, 0.5445, 0.5843], ["S", "1a", 0.3688, 0.9131, 0.2858], ["S", "1a", 0.5152, 0.8942, 0.5973], ["S", "1a", 0.6225, 0.6559, 0.0517], ["S", "1a", 0.7713, 0.6516, 0.3526], ["S", "1a", 0.8818, 0.4141, 0.8143]], "relaxed_in": "r²SCAN", "starting_structure": "a guess, made by putting other elements into another crystal's structure, and relaxing or resizing it with learned potentials"}, "values": {"sites": {"Ga1": {"Vzz_1e21_V_per_m2": 8.23, "asymmetry": 0.73, "Vzz_axis": "at 88° to its shortest bond (to S)", "isotope": "69Ga", "quadrupole_coupling_size_MHz": 34.0, "highest_NQR_line_MHz": 18.5}, "Ga2": {"Vzz_1e21_V_per_m2": 7.88, "asymmetry": 0.77, "Vzz_axis": "at 88° to its shortest bond (to S)", "isotope": "69Ga", "quadrupole_coupling_size_MHz": 32.6, "highest_NQR_line_MHz": 17.9}, "Cr1": {"Vzz_1e21_V_per_m2": -1.02, "asymmetry": 0.31, "isotope": "53Cr", "quadrupole_coupling_size_MHz": 3.71, "highest_NQR_line_MHz": 1.88}, "Cr2": {"Vzz_1e21_V_per_m2": -2.07, "asymmetry": 0.14, "isotope": "53Cr", "quadrupole_coupling_size_MHz": 7.51, "highest_NQR_line_MHz": 3.77}, "Cr3": {"Vzz_1e21_V_per_m2": -1.44, "asymmetry": 0.58, "isotope": "53Cr", "quadrupole_coupling_size_MHz": 5.22, "highest_NQR_line_MHz": 2.75}, "Cr4": {"Vzz_1e21_V_per_m2": 2.19, "asymmetry": 0.36, "isotope": "53Cr", "quadrupole_coupling_size_MHz": 7.95, "highest_NQR_line_MHz": 4.06}, "Cr5": {"Vzz_1e21_V_per_m2": -1.23, "asymmetry": 0.69, "isotope": "53Cr", "quadrupole_coupling_size_MHz": 4.45, "highest_NQR_line_MHz": 2.4}, "Cr6": {"Vzz_1e21_V_per_m2": -1.7, "asymmetry": 0.22, "isotope": "53Cr", "quadrupole_coupling_size_MHz": 6.17, "highest_NQR_line_MHz": 3.11}, "S1": {"Vzz_1e21_V_per_m2": 2.18, "asymmetry": 0.86, "isotope": "33S", "quadrupole_coupling_size_MHz": 3.66, "highest_NQR_line_MHz": 2.04}, "S2": {"Vzz_1e21_V_per_m2": 1.64, "asymmetry": 0.52, "isotope": "33S", "quadrupole_coupling_size_MHz": 2.75, "highest_NQR_line_MHz": 1.44}, "S3": {"Vzz_1e21_V_per_m2": 2.79, "asymmetry": 0.78, "isotope": "33S", "quadrupole_coupling_size_MHz": 4.68, "highest_NQR_line_MHz": 2.57}, "S4": {"Vzz_1e21_V_per_m2": 2.39, "asymmetry": 0.68, "isotope": "33S", "quadrupole_coupling_size_MHz": 4.01, "highest_NQR_line_MHz": 2.15}, "S5": {"Vzz_1e21_V_per_m2": 1.62, "asymmetry": 0.6, "isotope": "33S", "quadrupole_coupling_size_MHz": 2.71, "highest_NQR_line_MHz": 1.43}, "S6": {"Vzz_1e21_V_per_m2": -2.65, "asymmetry": 0.61, "isotope": "33S", "quadrupole_coupling_size_MHz": 4.44, "highest_NQR_line_MHz": 2.35}, "S7": {"Vzz_1e21_V_per_m2": -3.65, "asymmetry": 0.06, "isotope": "33S", "quadrupole_coupling_size_MHz": 6.12, "highest_NQR_line_MHz": 3.06}, "S8": {"Vzz_1e21_V_per_m2": 3.07, "asymmetry": 0.18, "isotope": "33S", "quadrupole_coupling_size_MHz": 5.14, "highest_NQR_line_MHz": 2.59}, "S9": {"Vzz_1e21_V_per_m2": 3.33, "asymmetry": 0.1, "isotope": "33S", "quadrupole_coupling_size_MHz": 5.58, "highest_NQR_line_MHz": 2.8}, "S10": {"Vzz_1e21_V_per_m2": -3.29, "asymmetry": 0.09, "isotope": "33S", "quadrupole_coupling_size_MHz": 5.52, "highest_NQR_line_MHz": 2.76}}}, "ground_state": {"method": "r²SCAN", "program": "dft", "energy_above_hull_meV_per_atom": 80, "magnetic_order": "ferrimagnetic", "kind_of_order_is_decided_in_this_method": false}, "notes_on_the_results": {"notes": ["By Löwdin's projections, Ga1's p orbital along the axis of Vzz holds 0.24 electrons, and the two across it 0.41 each on average; Ga2's p orbital along the axis of Vzz holds 0.25 electrons, and the two across it 0.41 each on average. These counts move charge from anions to cations, so they compare only between sites with like neighbours, and to about 0.03 electron. In our tests an imbalance of under 0.2 electron followed the gradient poorly.", "Where the asymmetry is near 1, Vzz's sign and axis say little.", "The remaining notes are on the crystal's structure and ground state.", "The crystal's relaxation began in space group C2/m with 18 atoms in the primitive cell, and didn't keep that symmetry.", "The magnetic order is undecided, since the order that was lowest in rougher runs has no final run on this structure.", "The pattern of the opposed spins is in doubt, since the order that was lowest in rougher runs seems to lack a change of structure by which the ground state gained.", "Without a U, the gap in r²SCAN of a compound with moments on an open d shell can be several times too narrow."]}, "run_times": {"this_property": ["r²SCAN single point with electric field gradients (36 atoms, 96 k-points, spin-polarised): 3.6 min on 16 vCPUs (AMD EPYC).", "r²SCAN single point (36 atoms, 96 k-points, spin-polarised): 5.5 min on 16 vCPUs (AMD EPYC).", "Together these used 2.4 vCPU-hours."]}}